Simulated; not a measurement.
{"formula": "CsFeMo2O8", "space_group": "P-3m1", "property": "relaxed structure and formation energy", "method": {"name": "r²SCAN+U (U = 2.5 eV on Fe and 2.7 eV on Mo)", "program": "dft", "known_error": "On oxides and halides with a U in our tests, it missed measured formation enthalpies by 0.03 eV per atom and volumes by 1% on average. Its competing phases and elements may have used any of our builds. Put on one zero, their energies agreed within 0.13 meV per atom in nine of ten, but about one magnetic run in fifty ended in another state."}, "notes": ["A learned potential took the relaxation's first steps, and DFT finished it. No distortion of lower symmetry was looked for, except any that an order of spins or orbitals brings, so the crystal may be unstable against one.", "The hull is built from a list of measured and predicted phases of these elements, in the same method. Most of those were relaxed by a learned potential and then loosely by DFT, which in a few left the potential's cell as it was.", "The energies of the metals with a U, and of O₂, F₂ and Cl₂, each have a shift that is fitted to measured formation enthalpies.", "A label such as O1 counts that element's sites, in the structure's order.", "The formation energy is relative to bcc Cs, Fe's fitted energy, Mo's fitted energy and O₂'s fitted energy.", "Its gap is called direct or indirect in the zone of the magnetic cell, which is twice as large as the crystal's primitive cell and folds its bands.", "In our tests on oxides, the gap in r²SCAN with a U missed measured ones by 0.5 eV on average, and was about as often too wide as too narrow.", "r²SCAN+U can choose the wrong magnetic order, or give one to a crystal that really has none."], "caution": "Some of these results are doubtful; see the notes after them.", "values": {"formation_energy_eV_per_atom": -1.994, "energy_above_hull_meV_per_atom": 0, "band_gap_eV": 2.91, "gap_is_direct": false, "least_direct_gap_eV": 2.93, "density_g_per_cm3": 3.71, "volume_Å3_per_atom": 18.99, "magnetic_order": "antiferromagnetic", "kind_of_order_is_decided_in_this_method": false, "net_moment_μB_per_formula_unit": 0.0, "dimensions_of_bonding": 3, "is_polar": false, "nearest_neighbours_Å": {"Mo–O": 1.72, "Fe–O": 2.0, "Cs–O": 3.26}, "neighbours": {"Cs": "12 O (6 at 3.26 and 6 at 3.35 Å)", "Fe": "6 O at 2.00 Å [FeO₆ octahedron]", "Mo": "4 O (1 at 1.72 and 3 at 1.78 Å) [MoO₄ tetrahedron]", "O1": "1 Mo at 1.72 Å and 3 Cs at 3.35 Å", "O2": "1 Mo at 1.78 Å, 1 Fe at 2.00 Å (Mo–O–Fe 162°) and 1 Cs at 3.26 Å"}, "shortest_distances_of_other_pairs_Å": {"Fe–Mo": 3.73}, "lowest_mixture_of_other_formulas": [{"formula": "Cs2Mo3O10", "space_group": "C2/c", "share_of_atoms": 0.625, "formation_energy_eV_per_atom": -2.094, "structure_is_from": "the Materials Project"}, {"formula": "Fe2Mo3O12", "space_group": "Pbcn", "share_of_atoms": 0.236, "formation_energy_eV_per_atom": -1.854, "structure_is_from": "the Materials Project"}, {"formula": "Fe2O3", "space_group": "R-3c", "share_of_atoms": 0.139, "formation_energy_eV_per_atom": -1.703, "structure_is_from": "the Materials Project"}], "energy_above_that_mixture_meV_per_atom": -11}, "structure": {"cell": {"a": 5.726, "c": 8.026}, "sites": [["Cs", "1a", 0, 0, 0], ["Fe", "1b", 0, 0, 0.5], ["Mo", "2d", "1/3", "2/3", 0.2856], ["O", "2d", "1/3", "2/3", 0.0708], ["O", "6i", 0.1626, 0.8374, 0.3535]], "relaxed_in": "r²SCAN+U (U = 2.5 eV on Fe and 2.7 eV on Mo)", "before_relaxation": {"source": "a calculated one from the Materials Project", "space_group": "P-3m1", "cell": {"a": 5.799, "c": 8.353}, "sites": [["Cs", "1a", 0, 0, 0], ["Fe", "1b", 0, 0, 0.5], ["Mo", "2d", "1/3", "2/3", 0.2923], ["O", "2d", "1/3", "2/3", 0.0823], ["O", "6i", 0.1617, 0.8383, 0.3575]]}}, "notes_on_the_results": {"notes": ["The lowest orders that were compared lie within 1 meV per magnetic atom of each other, so in this method the crystal would order only below about 10 K, if at all, unless other pairs of spins couple more strongly.", "Through its 6 O, Fe shares corners with 6 Mo. Through its 4 O, Mo shares corners with 3 Fe. That count leaves out Cs.", "Another structure of this formula, one from the Materials Project in space group P-3, lies 2 meV per atom below the crystal, which counts as a tie, and its volume is about 4% smaller.", "The magnetic order is undecided, since the lowest states are too close to rank with confidence.", "The gap depends on the order: in r²SCAN+U and on the same k-points, another state, with a net moment of 5.0 μB per formula unit, has a gap that is 0.20 eV narrower.", "Occupations of the d shells' natural orbitals, out of 1 for each spin, with U = 2.5 eV on Fe and 2.7 eV on Mo: Fe, majority 0.99 × 3, 0.98 × 2 and minority 0.22 × 2, 0.09 × 3; Mo, 0.41 × 2, 0.40, 0.39, 0.38 in both spins."]}, "run_times": {"relaxation_and_ground_state": ["r²SCAN+U single point, 5 runs (spin-polarised): from 10 s (12 atoms, 48 k-points, light settings) to 22 s (12 atoms, 240 k-points) on 4 vCPUs (AMD EPYC), summing to 73 s.", "r²SCAN+U single point, 4 runs (spin-polarised): from 11 s (24 atoms, 32 k-points, light settings) to 22 s (24 atoms, 144 k-points) on 16 vCPUs (AMD EPYC), summing to 59 s.", "r²SCAN+U relaxation (12 atoms, 48 k-points, spin-polarised, 7 steps): 27 s on 4 vCPUs (AMD EPYC).", "r²SCAN+U single point, 2 runs (12 atoms, 48 k-points): 7 s (light settings) and 19 s (spin-polarised) on 4 vCPUs (AMD EPYC).", "r²SCAN+U single point with band energies, 2 runs (24 atoms, 144 k-points, spin-polarised): 34 s (bands at 56 k-points) and 40 s (bands at 75 k-points) on 16 vCPUs (AMD EPYC).", "Together these used 44 vCPU-minutes."]}}